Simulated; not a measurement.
{"series": "ZnO with 4 X on cation sites, in a cell of 48 formula units, stress-free", "what_changes": "the element X", "about": "These values are gathered from the members' own records, and the series may have further members that aren't given here. A pair of members is compared in the methods that have both. The methods disagree on it if two put it in opposite orders, each by more than any stated margin, and it's otherwise too close to tell if one is within that margin. Signs are counted likewise. A percentage is null where the mean size is within the margin. Agreement between methods doesn't show that they're right.", "quantities": [{"quantity": "the rock salt phase's energy over the wurtzite phase's, in meV per formula unit", "methods_and_checks": ["DFT, from structures that the learned potential PET-MAD proposed. Each semilocal functional has its own relaxations, and any other method is a single point on those of r²SCAN+rVV10. Rock salt's cations are always quasi-random. The nearest checks against measurements follow, for r²SCAN+rVV10. The dopant's share past which rock salt is lower than wurtzite, against where it first appears in films: 33% off on 4 values (mark 25%). This missed our marks. It's 49% against 35 to 40% in AlScN, 37% against 58% in ZnMgO, and 19% against 30% in AlCrN."], "members": [{"member": "Mg", "r²SCAN+rVV10": 118.3, "r²SCAN": 171.4, "PBEsol": 187.0, "LDA": 175.9, "HSE06": 227.5}, {"member": "Be", "r²SCAN+rVV10": 221.4, "r²SCAN": 263.6, "PBEsol": 278.5, "LDA": 279.0, "HSE06": 307.2}, {"member": "Ca", "r²SCAN+rVV10": 110.5, "r²SCAN": 164.1, "PBEsol": 178.1, "LDA": 164.5, "HSE06": 222.4}, {"member": "Sr", "r²SCAN+rVV10": 150.5, "r²SCAN": 199.0, "PBEsol": 205.7, "LDA": 197.3, "HSE06": 254.6}, {"member": "Cd", "r²SCAN+rVV10": 141.4, "r²SCAN": 196.0, "PBEsol": 213.6, "LDA": 205.6, "HSE06": 256.6}, {"member": "Mn", "note": "Its own record lists a doubt. In r²SCAN+rVV10 the wurtzite phase has almost no gap, for which the run's four k-points are few.", "r²SCAN+rVV10": 135.0, "r²SCAN": 188.7, "PBEsol": 208.9, "LDA": 202.6, "HSE06": 242.8}, {"member": "Co", "note": "Its own record lists a doubt. In r²SCAN+rVV10 the wurtzite phase has almost no gap, for which the run's four k-points are few.", "r²SCAN+rVV10": 137.6, "r²SCAN": 192.3, "PBEsol": 213.6, "LDA": 198.6, "HSE06": 247.4}], "agreement": {"margin": 2.0, "all methods": {"on_each_member's_sign": {"agree": 7, "disagree": 0}, "on_each_pair's_order": {"agree": 16, "disagree": 4, "too_close_to_tell": 1}}, "r²SCAN against r²SCAN+rVV10": {"on_each_member's_sign": {"agree": 7, "disagree": 0}, "on_each_pair's_order": {"agree": 21, "disagree": 0}, "mean_difference": 51.5, "mean_absolute_difference_as_percent_of_the_mean_size": 35.5, "mean_absolute_difference_in_changes_between_members_as_percent_of_their_mean_size": 12.5}, "PBEsol against r²SCAN+rVV10": {"on_each_member's_sign": {"agree": 7, "disagree": 0}, "on_each_pair's_order": {"agree": 17, "disagree": 3, "too_close_to_tell": 1}, "mean_difference": 67.2, "mean_absolute_difference_as_percent_of_the_mean_size": 46.4, "mean_absolute_difference_in_changes_between_members_as_percent_of_their_mean_size": 24.9}, "LDA against r²SCAN+rVV10": {"on_each_member's_sign": {"agree": 7, "disagree": 0}, "on_each_pair's_order": {"agree": 17, "disagree": 3, "too_close_to_tell": 1}, "mean_difference": 58.4, "mean_absolute_difference_as_percent_of_the_mean_size": 40.3, "mean_absolute_difference_in_changes_between_members_as_percent_of_their_mean_size": 21.4}, "HSE06 against r²SCAN+rVV10": {"on_each_member's_sign": {"agree": 7, "disagree": 0}, "on_each_pair's_order": {"agree": 20, "disagree": 0, "too_close_to_tell": 1}, "mean_difference": 106.0, "mean_absolute_difference_as_percent_of_the_mean_size": 73.3, "mean_absolute_difference_in_changes_between_members_as_percent_of_their_mean_size": 26.2}}}, {"quantity": "the wurtzite phase's gap, in eV", "methods_and_checks": ["DFT, from structures that the learned potential PET-MAD proposed. Each semilocal functional has its own relaxations, and any other method is a single point on those of r²SCAN+rVV10. The gap counts a defect's level. The nearest checks against measurements follow. The HSE06 gap, against AlScN, AlBN, AlYN and ZnMgO films: 12% off on 13 values (mark 10%); the changes are 39% off; 7 of 8 go the right way. This missed our marks."], "members": [{"member": "Mg", "r²SCAN+rVV10": 1.42, "r²SCAN": 1.46, "PBEsol": 0.91, "LDA": 1.01, "HSE06": 2.76}, {"member": "Be", "r²SCAN+rVV10": 1.47, "r²SCAN": 1.51, "PBEsol": 0.97, "LDA": 1.07, "HSE06": 2.81}, {"member": "Ca", "r²SCAN+rVV10": 1.45, "r²SCAN": 1.5, "PBEsol": 0.98, "LDA": 1.06, "HSE06": 2.79}, {"member": "Sr", "r²SCAN+rVV10": 1.39, "r²SCAN": 1.44, "PBEsol": 0.92, "LDA": 1.0, "HSE06": 2.71}, {"member": "Cd", "r²SCAN+rVV10": 1.04, "r²SCAN": 1.09, "PBEsol": 0.56, "LDA": 0.64, "HSE06": 2.35}, {"member": "Mn", "note": "Its own record lists a doubt. In r²SCAN+rVV10 the wurtzite phase has almost no gap, for which the run's four k-points are few.", "r²SCAN+rVV10": 0.07, "r²SCAN": 0.12, "PBEsol": 0.0, "LDA": 0.0, "HSE06": 1.63}, {"member": "Co", "note": "Its own record lists a doubt. In r²SCAN+rVV10 the wurtzite phase has almost no gap, for which the run's four k-points are few.", "r²SCAN+rVV10": 0.03, "r²SCAN": 0.07, "PBEsol": 0.0, "LDA": 0.0, "HSE06": 1.96}], "agreement": {"margin": 0.03, "all methods": {"on_each_member's_sign": {"agree": 5, "disagree": 0, "too_close_to_tell": 2}, "on_each_pair's_order": {"agree": 17, "disagree": 1, "too_close_to_tell": 3}}, "r²SCAN against r²SCAN+rVV10": {"on_each_member's_sign": {"agree": 6, "disagree": 0, "too_close_to_tell": 1}, "on_each_pair's_order": {"agree": 18, "disagree": 0, "too_close_to_tell": 3}, "mean_difference": 0.0457, "mean_absolute_difference_as_percent_of_the_mean_size": 4.7, "mean_absolute_difference_in_changes_between_members_as_percent_of_their_mean_size": 0.8}, "PBEsol against r²SCAN+rVV10": {"on_each_member's_sign": {"agree": 5, "disagree": 0, "too_close_to_tell": 2}, "on_each_pair's_order": {"agree": 17, "disagree": 0, "too_close_to_tell": 4}, "mean_difference": -0.361, "mean_absolute_difference_as_percent_of_the_mean_size": 36.8, "mean_absolute_difference_in_changes_between_members_as_percent_of_their_mean_size": 31.0}, "LDA against r²SCAN+rVV10": {"on_each_member's_sign": {"agree": 5, "disagree": 0, "too_close_to_tell": 2}, "on_each_pair's_order": {"agree": 17, "disagree": 0, "too_close_to_tell": 4}, "mean_difference": -0.299, "mean_absolute_difference_as_percent_of_the_mean_size": 30.4, "mean_absolute_difference_in_changes_between_members_as_percent_of_their_mean_size": 24.3}, "HSE06 against r²SCAN+rVV10": {"on_each_member's_sign": {"agree": 6, "disagree": 0, "too_close_to_tell": 1}, "on_each_pair's_order": {"agree": 17, "disagree": 1, "too_close_to_tell": 3}, "mean_difference": 1.45, "mean_absolute_difference_as_percent_of_the_mean_size": 147.6, "mean_absolute_difference_in_changes_between_members_as_percent_of_their_mean_size": 31.4}}}, {"quantity": "the barrier to uniform reversal by the layered hexagonal structure, in meV per formula unit", "methods_and_checks": ["DFT, from structures that the learned potential PET-MAD proposed. Each semilocal functional has its own relaxations, and any other method is a single point on those of r²SCAN+rVV10. A barrier is its top over the starting state, so it leaves out the larger climb from any lower structure on the way. Barriers have no measured values. The nearest checks against measurements follow, for r²SCAN+rVV10. The steepest slope of a uniform reversal's energy against its polarisation, in stress-free cells, against alloy films' coercive fields: 4.0 times as large on 9 values (mark 50%). This missed our marks. In clamped AlScN it's 6 times. Films switch by nuclei and moving walls. That slope's relative changes, against those of coercive fields: the changes are 39% off; 12 of 14 go the right way. This met our marks."], "members": [{"member": "Mg", "r²SCAN+rVV10": 92.0, "r²SCAN": 103.2, "PBEsol": 105.7, "LDA": 106.6, "HSE06": 116.0}, {"member": "Be", "r²SCAN+rVV10": 139.6, "r²SCAN": 146.5, "PBEsol": 148.8, "LDA": 155.4, "HSE06": 154.3}, {"member": "Ca", "r²SCAN+rVV10": 92.1, "r²SCAN": 103.1, "PBEsol": 104.4, "LDA": 104.5, "HSE06": 115.6}, {"member": "Sr", "r²SCAN+rVV10": 118.3, "r²SCAN": 127.7, "PBEsol": 125.6, "LDA": 128.7, "HSE06": 137.6}, {"member": "Cd", "r²SCAN+rVV10": 103.7, "r²SCAN": 114.9, "PBEsol": 117.4, "LDA": 119.8, "HSE06": 128.4}, {"member": "Mn", "note": "Its own record lists a doubt. In r²SCAN+rVV10 the wurtzite phase has almost no gap, for which the run's four k-points are few. In r²SCAN+rVV10 the top of the route by the layered hexagonal structure has almost no gap, for which the run's four k-points are few.", "r²SCAN+rVV10": 98.9, "r²SCAN": 110.3, "PBEsol": 113.2, "LDA": 115.3, "HSE06": 121.8}, {"member": "Co", "note": "Its own record lists a doubt. In r²SCAN+rVV10 the wurtzite phase has almost no gap, for which the run's four k-points are few. In r²SCAN+rVV10 the top of the route by the layered hexagonal structure has almost no gap, for which the run's four k-points are few.", "r²SCAN+rVV10": 108.8, "r²SCAN": 119.7, "PBEsol": 121.4, "LDA": 121.0, "HSE06": 133.7}], "agreement": {"margin": 2.0, "all methods": {"on_each_member's_sign": {"agree": 7, "disagree": 0}, "on_each_pair's_order": {"agree": 19, "disagree": 0, "too_close_to_tell": 2}}, "r²SCAN against r²SCAN+rVV10": {"on_each_member's_sign": {"agree": 7, "disagree": 0}, "on_each_pair's_order": {"agree": 20, "disagree": 0, "too_close_to_tell": 1}, "mean_difference": 10.3, "mean_absolute_difference_as_percent_of_the_mean_size": 9.6, "mean_absolute_difference_in_changes_between_members_as_percent_of_their_mean_size": 8.5}, "PBEsol against r²SCAN+rVV10": {"on_each_member's_sign": {"agree": 7, "disagree": 0}, "on_each_pair's_order": {"agree": 20, "disagree": 0, "too_close_to_tell": 1}, "mean_difference": 11.9, "mean_absolute_difference_as_percent_of_the_mean_size": 11.0, "mean_absolute_difference_in_changes_between_members_as_percent_of_their_mean_size": 15.3}, "LDA against r²SCAN+rVV10": {"on_each_member's_sign": {"agree": 7, "disagree": 0}, "on_each_pair's_order": {"agree": 19, "disagree": 0, "too_close_to_tell": 2}, "mean_difference": 14.0, "mean_absolute_difference_as_percent_of_the_mean_size": 13.0, "mean_absolute_difference_in_changes_between_members_as_percent_of_their_mean_size": 14.2}, "HSE06 against r²SCAN+rVV10": {"on_each_member's_sign": {"agree": 7, "disagree": 0}, "on_each_pair's_order": {"agree": 20, "disagree": 0, "too_close_to_tell": 1}, "mean_difference": 22.0, "mean_absolute_difference_as_percent_of_the_mean_size": 20.4, "mean_absolute_difference_in_changes_between_members_as_percent_of_their_mean_size": 20.7}}}, {"quantity": "the barrier on the lowest free path found, in meV per formula unit", "methods_and_checks": ["DFT, from structures that the learned potential PET-MAD proposed. Each semilocal functional has its own relaxations, and any other method is a single point on those of r²SCAN+rVV10. A barrier is its top over the starting state, so it leaves out the larger climb from any lower structure on the way. On a free path the rows of atoms needn't reverse in step, so its barrier depends on the cell's size. The main method is r²SCAN+rVV10. The other methods have only the saddle that is highest in the main one. Barriers have no measured values. The nearest checks against measurements follow, for r²SCAN+rVV10. The steepest slope of a uniform reversal's energy against its polarisation, in stress-free cells, against alloy films' coercive fields: 4.0 times as large on 9 values (mark 50%). This missed our marks. In clamped AlScN it's 6 times. Films switch by nuclei and moving walls. That slope's relative changes, against those of coercive fields: the changes are 39% off; 12 of 14 go the right way. This met our marks."], "members": [{"member": "Mg", "r²SCAN+rVV10": 63.4, "r²SCAN": 58.3, "PBEsol": 56.4, "LDA": 63.7, "HSE06": 51.9}, {"member": "Be", "r²SCAN+rVV10": 62.6, "r²SCAN": 57.2, "PBEsol": 55.7, "LDA": 63.2, "HSE06": 50.2}, {"member": "Ca", "r²SCAN+rVV10": 56.8, "r²SCAN": 52.4, "PBEsol": 50.9, "LDA": 57.7, "HSE06": 47.5}, {"member": "Sr", "r²SCAN+rVV10": 53.7, "r²SCAN": 49.3, "PBEsol": 47.8, "LDA": 54.2, "HSE06": 44.6}, {"member": "Cd", "r²SCAN+rVV10": 62.6, "r²SCAN": 57.2, "PBEsol": 55.2, "LDA": 62.7, "HSE06": 50.7}, {"member": "Mn", "note": "Its own record lists a doubt. In r²SCAN+rVV10 the wurtzite phase has almost no gap, for which the run's four k-points are few. In r²SCAN+rVV10 the free path's top has almost no gap, for which the run's four k-points are few.", "r²SCAN+rVV10": 65.3, "r²SCAN": 60.3, "PBEsol": 57.7, "LDA": 65.0, "HSE06": 54.3}, {"member": "Co", "note": "Its own record lists a doubt. In r²SCAN+rVV10 the wurtzite phase has almost no gap, for which the run's four k-points are few. In r²SCAN+rVV10 the free path's top has almost no gap, for which the run's four k-points are few.", "r²SCAN+rVV10": 66.3, "r²SCAN": 61.2, "PBEsol": 59.1, "LDA": 66.3, "HSE06": 55.0}], "agreement": {"margin": 2.0, "all methods": {"on_each_member's_sign": {"agree": 7, "disagree": 0}, "on_each_pair's_order": {"agree": 15, "disagree": 0, "too_close_to_tell": 6}}, "r²SCAN against r²SCAN+rVV10": {"on_each_member's_sign": {"agree": 7, "disagree": 0}, "on_each_pair's_order": {"agree": 16, "disagree": 0, "too_close_to_tell": 5}, "mean_difference": -4.97, "mean_absolute_difference_as_percent_of_the_mean_size": 8.1, "mean_absolute_difference_in_changes_between_members_as_percent_of_their_mean_size": 9.2}, "PBEsol against r²SCAN+rVV10": {"on_each_member's_sign": {"agree": 7, "disagree": 0}, "on_each_pair's_order": {"agree": 15, "disagree": 0, "too_close_to_tell": 6}, "mean_difference": -6.84, "mean_absolute_difference_as_percent_of_the_mean_size": 11.1, "mean_absolute_difference_in_changes_between_members_as_percent_of_their_mean_size": 15.1}, "LDA against r²SCAN+rVV10": {"on_each_member's_sign": {"agree": 7, "disagree": 0}, "on_each_pair's_order": {"agree": 15, "disagree": 0, "too_close_to_tell": 6}, "mean_difference": 0.3, "mean_absolute_difference_as_percent_of_the_mean_size": 0.6, "mean_absolute_difference_in_changes_between_members_as_percent_of_their_mean_size": 9.4}, "HSE06 against r²SCAN+rVV10": {"on_each_member's_sign": {"agree": 7, "disagree": 0}, "on_each_pair's_order": {"agree": 16, "disagree": 0, "too_close_to_tell": 5}, "mean_difference": -10.9, "mean_absolute_difference_as_percent_of_the_mean_size": 17.8, "mean_absolute_difference_in_changes_between_members_as_percent_of_their_mean_size": 28.1}}}, {"quantity": "the polarisation that reverses by the layered hexagonal structure, in μC/cm²", "methods_and_checks": ["DFT, from structures that the learned potential PET-MAD proposed. Each semilocal functional has its own relaxations, and any other method is a single point on those of r²SCAN+rVV10. The nearest checks against measurements follow, for r²SCAN+rVV10. The polarisation, against the remanent one of AlScN, AlBN, AlYN, AlGdN, GaScN and ZnMgO films: 7% off on 15 values (mark 10%); the changes are 37% off; 6 of 6 go the right way. This met our marks."], "members": [{"member": "Mg", "r²SCAN+rVV10": 84.8, "r²SCAN": 84.3, "PBEsol": 85.0, "LDA": 87.6}, {"member": "Be", "r²SCAN+rVV10": 87.9, "r²SCAN": 87.4, "PBEsol": 88.1, "LDA": 90.8}, {"member": "Ca", "r²SCAN+rVV10": 80.7, "r²SCAN": 80.3, "PBEsol": 81.4, "LDA": 83.7}, {"member": "Sr", "r²SCAN+rVV10": 80.3, "r²SCAN": 79.8, "PBEsol": 80.5, "LDA": 82.9}, {"member": "Cd", "r²SCAN+rVV10": 83.3, "r²SCAN": 82.7, "PBEsol": 83.6, "LDA": 86.2}, {"member": "Mn", "note": "No value, for a reason that its own record gives."}, {"member": "Co", "note": "No value, for a reason that its own record gives."}], "agreement": {"margin": 0.3, "all methods": {"on_each_member's_sign": {"agree": 5, "disagree": 0}, "on_each_pair's_order": {"agree": 10, "disagree": 0}}, "r²SCAN against r²SCAN+rVV10": {"on_each_member's_sign": {"agree": 5, "disagree": 0}, "on_each_pair's_order": {"agree": 10, "disagree": 0}, "mean_difference": -0.5, "mean_absolute_difference_as_percent_of_the_mean_size": 0.6, "mean_absolute_difference_in_changes_between_members_as_percent_of_their_mean_size": 2.1}, "PBEsol against r²SCAN+rVV10": {"on_each_member's_sign": {"agree": 5, "disagree": 0}, "on_each_pair's_order": {"agree": 10, "disagree": 0}, "mean_difference": 0.32, "mean_absolute_difference_as_percent_of_the_mean_size": 0.4, "mean_absolute_difference_in_changes_between_members_as_percent_of_their_mean_size": 5.7}, "LDA against r²SCAN+rVV10": {"on_each_member's_sign": {"agree": 5, "disagree": 0}, "on_each_pair's_order": {"agree": 10, "disagree": 0}, "mean_difference": 2.84, "mean_absolute_difference_as_percent_of_the_mean_size": 3.4, "mean_absolute_difference_in_changes_between_members_as_percent_of_their_mean_size": 4.7}}}]}